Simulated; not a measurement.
{"formula": "CePd2Al2", "space_group": "P4/nmm", "property": "Bader charges", "method": {"name": "r²SCAN, with Bader's analysis of the density", "program": "our DFT code", "known_error": "In our tests on over 100 crystals, our DFT code's and VASP's mean charges of an element differed by 0.01 e in the median, and by about 0.3 e at most, in perchlorates, where our DFT code's match a calculation with all the electrons."}, "notes": ["Sites are numbered by element in the order of the structure's list, and are given only where an element's atoms differ by 0.05 e or more.", "A Bader charge is not an oxidation state: in a salt it's usually smaller, and in an alloy it also counts how the atoms share the space.", "Our own script averages the atoms' charges, and gives any maximum of the density on a bond between two like atoms of a non-metal or metalloid to those atoms.", "Electrons between the atoms, as in an electride, count as an atom's unless the density has a maximum there.", "The remaining notes are on the crystal's structure and ground state.", "r²SCAN leaves the 4f electron of trivalent Ce at the Fermi level, which can make an insulator a metal. A partly filled 4f shell has several states in r²SCAN, and a calculation can end in one that is up to 0.1 eV per atom above the lowest.", "r²SCAN can give a metal moments that are too large, or that the real one lacks, and can choose the wrong order."], "caution": "The crystal's structure or ground state is in some doubt; see the notes after the results.", "values": {"mean_charges_e": {"Ce": 1.54, "Pd": -2.2, "Al": 1.43}, "charges_of_unlike_sites_e": {"Pd1": -1.72, "Pd2": -2.69, "Al1": 1.36, "Al2": 1.5}, "mean_basin_volumes_Å3": {"Ce": 21.3, "Pd": 27.9, "Al": 9.6}}, "structure": {"origin_choice": 2, "cell": {"a": 4.372, "c": 10.081}, "sites": [["Ce", "2c", 0.25, 0.25, 0.249], ["Pd", "2a", 0.75, 0.25, 0], ["Pd", "2c", 0.25, 0.25, 0.6305], ["Al", "2b", 0.75, 0.25, 0.5], ["Al", "2c", 0.25, 0.25, 0.877]], "relaxed_in": "r²SCAN", "starting_structure": "a measured one from the Crystallography Open Database"}, "ground_state": {"method": "r²SCAN", "program": "our DFT code", "energy_above_hull_meV_per_atom": 5, "magnetic_order": "ferromagnetic", "kind_of_order_is_decided_in_this_method": false}, "notes_on_the_results": {"notes": ["The remaining notes are on the crystal's structure and ground state.", "One compound that might be among its lowest competing phases, CePdAl (from the Materials Project, space group Pmmn, with 42 atoms in its primitive cell), went uncalculated, so the energy above the hull may be too low.", "The magnetic order is undecided, since the lowest states are too close to rank with confidence."]}, "run_times": {"this_property": ["Our DFT code, r²SCAN single point with Bader charges (10 atoms, 512 k-points, spin-polarised): 47 s on 16 vCPUs (AMD EPYC)."]}}